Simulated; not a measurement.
{"formula": "YSbS3", "space_group": "P2_1/m", "property": "electronic permittivity and Born charges", "method": {"name": "HSE06 perturbation theory, with the ions held, on the structure from r²SCAN+rVV10", "program": "dft", "known_error": "In our tests of HSE06 on 19 crystals without moments, the electronic permittivity was typically 2% from the measured one, and at worst 35% too low."}, "notes": ["The indices and the reflectance, at normal incidence, hold well below the gap and above the vibrations, and the polarisability is by Clausius and Mossotti's relation. A single permittivity is a mean over directions, and the single index and the reflectance follow from the mean electronic permittivity. The principal indices are listed lowest first, and the birefringence is their spread.", "Tensors have x along a and y in the plane of a and b, and a Born tensor is that of the atom at its site's listed position, with a row for each direction of the field. An element's sites are numbered in the structure's order.", "The structure's stability wasn't tested in HSE06.", "The values leave out spin–orbit coupling.", "The remaining notes are on the crystal's structure and ground state.", "Without spin–orbit coupling, a narrow gap in r²SCAN+rVV10 of a compound of Sb, Te, Hg or Tl can be too wide as well as too narrow."], "caution": "Some of these results are doubtful; see the notes after them.", "structure": {"cell": {"a": 7.529, "b": 3.992, "c": 7.664, "beta": 94.54}, "sites": [["Y", "2e", 0.0853, 0.25, 0.241], ["Sb", "2e", 0.4096, 0.25, 0.8234], ["S", "2e", 0.1298, 0.25, 0.6258], ["S", "2e", 0.462, 0.25, 0.3345], ["S", "2e", 0.8115, 0.25, 0.9727]], "relaxed_in": "r²SCAN+rVV10", "starting_structure": "a calculated one from the Alexandria database"}, "values": {"electronic_permittivity": 8.65, "refractive_index": 2.94, "principal_refractive_indices": [2.734, 2.983, 3.095], "birefringence": 0.36, "reflectance_below_the_gap": 0.243, "electronic_polarisability_Å3_per_formula_unit": 19.7, "electronic_permittivity_tensor": [[8.88, 0, 0.16], [0, 9.58, 0], [0.16, 0, 7.5]], "born_charges_e": [{"site": "Y", "mean": 3.97, "tensor": [[4.38, 0, -0.07], [0, 3.69, 0], [-0.45, 0, 3.84]]}, {"site": "Sb", "mean": 4.29, "tensor": [[4.46, 0, 0.4], [0, 5.74, 0], [0.53, 0, 2.67]]}, {"site": "S1", "mean": -2.51, "tensor": [[-3.08, 0, -0.74], [0, -1.74, 0], [-0.47, 0, -2.72]]}, {"site": "S2", "mean": -2.41, "tensor": [[-2.17, 0, 0.21], [0, -4.05, 0], [0.31, 0, -1.01]]}, {"site": "S3", "mean": -3.33, "tensor": [[-3.58, 0, 0.2], [0, -3.63, 0], [0.07, 0, -2.79]]}]}, "ground_state": {"method": "r²SCAN+rVV10", "program": "dft", "energy_above_hull_meV_per_atom": 32, "magnetic_order": "none"}, "notes_on_the_results": {"notes": ["Those differ slightly, which adds to the error of any difference between the runs, and can by itself fail a check.", "The field's first k-mesh was too coarse, so HSE06's response is from a finer one.", "Where the gap without exact exchange is narrow or closed, as it is here, HSE06's electronic permittivity can be far off.", "The remaining notes are on the crystal's structure and ground state.", "The crystal's relaxation moved far from the starting structure.", "The crystal's strongest bonds, judged by their lengths, formed layers before its relaxation, and now form a three-dimensional network."]}, "run_times": {"this_property": ["HSE06 single point (10 atoms, 36 k-points): 16 s on 16 vCPUs (Intel Xeon).", "HSE06 DFPT permittivity and Born charges with their ground state (10 atoms, 36 k-points): 13 min on 16 vCPUs (Intel Xeon).", "r²SCAN DFPT permittivity and Born charges with their ground state (10 atoms, 36 k-points): 53 s on 16 vCPUs (Intel Xeon).", "r²SCAN DFPT permittivity and Born charges with their ground state (10 atoms, 90 k-points, further k-points of its own for the field's response): 24 s on 16 vCPUs (AMD EPYC).", "HSE06 DFPT permittivity and Born charges with their ground state (10 atoms, 180 k-points, further k-points of its own for the field's response): 4.8 min on 32 vCPUs (Intel Xeon).", "Together these used 6.5 vCPU-hours."]}}